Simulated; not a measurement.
{"formula": "RaNiCm2O5", "space_group": "Immm", "property": "magnetic ground state among collinear orders", "method": {"name": "r²SCAN+U (U = 2.4 eV on Ni)", "program": "dft", "known_error": "On oxides and halides with a U in our tests, it told rightly whether a magnet has a net moment or is an antiferromagnet in 158 of 184, missed measured ordered moments by 0.3 μB on average, and gave an order to 10 of 11 that really have none."}, "notes": ["The moments are spins alone, and a site's is that within a sphere whose radius is about 0.4 of its atom's shortest bond.", "A label such as O2 counts that element's sites, in the structure's order.", "The values with spin–orbit coupling rest on a further run, with no atom moved and the spins started along c. All the others leave it out.", "Nearly all the compounds of Cm and Ra from which the hull is built are copies of like elements' compounds, so a missing competing phase is likelier than usual.", "The fillings of the 5f orbitals in these states weren't compared, so some of the difference between them may not be a coupling of the spins.", "In our tests on oxides, the gap in r²SCAN with a U missed measured ones by 0.5 eV on average, and was about as often too wide as too narrow.", "With spin–orbit coupling a gap in r²SCAN+U is usually too narrow, so it needn't be nearer the real one than the gap without."], "caution": "Some of these results are doubtful; see the notes after them.", "values": {"magnetic_order": "antiferromagnetic", "kind_of_order_is_decided_in_this_method": true, "net_moment_μB_per_formula_unit": 0.0, "site_moments_μB": {"Ni": [1.62, -1.62], "Cm": [6.37, -6.37], "O2": [0.05, -0.05]}, "with_spin_orbit": {"sizes_of_spin_moments_μB": {"Ni": 1.62, "Cm": 6.18}}, "without_it_on_the_same_k_points": {"sizes_of_spin_moments_μB": {"Ni": 1.62, "Cm": 6.37}}, "list_of_orders": [{"order": "the ground state's order (spins opposed in half of the Cm–Ni pairs at 3.06 Å, half of the Cm–Cm pairs at 3.70 Å, all of the Ni–Ni pairs at 3.86 Å, none of the Cm–Ni pairs at 4.55 Å and all of the Cm–Cm pairs at 4.76 Å)", "energy_meV_per_magnetic_atom": -31}, {"order": "spins opposed in half of the Cm–Ni pairs at 3.06 Å, half of the Cm–Cm pairs at 3.70 Å, all of the Ni–Ni pairs at 3.86 Å, half of the Cm–Ni pairs at 4.55 Å and all of the Cm–Cm pairs at 4.76 Å", "energy_meV_per_magnetic_atom": -29}, {"order": "spins opposed in half of the Cm–Ni pairs at 3.06 Å, half of the Cm–Cm pairs at 3.70 Å, all of the Ni–Ni pairs at 3.86 Å, half of the Cm–Ni pairs at 4.55 Å and none of the Cm–Cm pairs at 4.76 Å", "energy_meV_per_magnetic_atom": -28}, {"order": "spins opposed in half of the Cm–Ni pairs at 3.06 Å, half of the Cm–Cm pairs at 3.70 Å, all of the Ni–Ni pairs at 3.86 Å, all of the Cm–Ni pairs at 4.55 Å and all of the Cm–Cm pairs at 4.76 Å", "energy_meV_per_magnetic_atom": -27}, {"order": "Cm opposed to Ni (spins opposed in all of the Cm–Ni pairs at 3.06 Å, none of the Cm–Cm pairs at 3.70 Å, none of the Ni–Ni pairs at 3.86 Å, all of the Cm–Ni pairs at 4.55 Å and none of the Cm–Cm pairs at 4.76 Å)", "energy_meV_per_magnetic_atom": -1.9}, {"order": "parallel spins", "energy_meV_per_magnetic_atom": 0}]}, "structure": {"cell": {"a": 3.859, "b": 5.953, "c": 11.654}, "sites": [["Ra", "2a", 0, 0, 0], ["Ni", "2c", 0.5, 0.5, 0], ["Cm", "4j", 0.5, 0, 0.2958], ["O", "2d", 0.5, 0, 0.5], ["O", "8l", 0, 0.2374, 0.3535]], "relaxed_in": "r²SCAN+U (U = 2.4 eV on Ni)", "starting_structure": "a guess, made by putting other elements into another crystal's structure, with its cell estimated from like compounds, by learned potentials and a fit to DFT's volumes"}, "ground_state": {"method": "r²SCAN+U", "program": "dft", "energy_above_hull_meV_per_atom": 0}, "notes_on_the_results": {"notes": ["By their coarse meshes of k-points, the list's energies can be several meV off.", "Spins are opposed in half of the Cm–Ni pairs at 3.06 Å and in half of the Cm–Cm pairs at 3.70 Å. The spins form (101) layers 1.1 to 1.5 Å apart, three up and three down. The pairs that O bridges at over 140° are Ni–O–Ni at 3.86 Å (180°), all opposed; Cm–O–Ni at 4.55 Å (178°), all parallel; and Cm–O–Cm at 4.76 Å (180°), all opposed.", "This is the lowest state found from 11 collinear starts. The list's distances and energies, per Ni or Cm atom, are from rougher runs with fewer k-points, on the structure relaxed from parallel spins. With the full k-points, and relaxed only where that promised a gain, this state lies 31 meV per Ni or Cm atom below parallel spins. Relaxing this order promised next to no gain, so its structure is the one to which the parallel start relaxed. The list leaves out further states, from −19.1 up."]}}